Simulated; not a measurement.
{"formula": "Gd2Ti4O11", "space_group": "C2/c", "property": "lattice thermal conductivity", "of": {"temperature_K": 300}, "method": {"name": "the phonons' Boltzmann equation with three-phonon, four-phonon and isotope scattering but none by spins, and wave-like tunnelling between branches, on forces from r²SCAN", "program": "The DFT code, phono3py 4.13 and FourPhonon 1.3, with our own scripts for the force constants", "known_error": "In our test of r²SCAN near 300 K on 44 crystals that are bonded in three dimensions, it lay typically 13% above single crystals' measured values and 50% above polycrystals', and one in ten was off by a factor of 2. None of those was a metal or a magnet, or held hydrogen."}, "notes": ["The crystal is taken as perfectly ordered, and any mixing of its elements on one kind of site, as in a solid solution, would usually lower the conductivity, and greatly if their masses differ widely.", "The conductivity is a mean over directions, for the perfect lattice as it is at 0 K, whether or not that survives to this temperature.", "The force constants were fitted to the forces in 70 randomly displaced supercells, with Born charges found by perturbation theory with PBEsol, on the crystal as relaxed in that.", "The forces are those of the antiferromagnetic state that was calculated, at 0 K. Heat that the spins carry is left out, and so is their scattering of phonons. That scattering would lower the lattice's part, above all where the spins are disordered. In our test at 300 K, MnF₂, MnO and MnTe, and NiO and Fe₂O₃ with a U, came out at 0.7 to 1.4 times their measured conductivities, but Cr₂O₃ at 3.4 times.", "The strongest bonds set the cubic forces' share, which says little of a loosely held atom.", "The carriers' medians are weighted by the heat that each mode carries, and that of the free path needn't be the product of the other two. These medians follow whichever modes still carry the heat, so more scattering can raise them.", "Branches are counted from the lowest at each wavevector.", "The phonons' mesh has 162 wavevectors, and a listed mode's share of the heat is that of all its equivalent wavevectors together. The modes nearest Γ also stand for the longer waves that the mesh misses, so their shares, and those of the lowest frequencies, depend on the mesh.", "Tunnelling between branches is in the conductivity, and is left out of the shares of the heat and of the medians.", "The grains' walls are taken to scatter every phonon. The values by axis within one grain have the bulk crystal's tunnelling.", "An element's sites are numbered in the order in which the structure lists them.", "The heat capacity and the diffusivity too are the vibrations' alone.", "Wavevectors q are in the reciprocal axes of the conventional cell.", "The remaining notes are on the crystal's structure and ground state.", "In a wide-gap oxide of Ti, V, Nb, Ta, Mo or W, the gap in r²SCAN is typically 0 to 15% below the measured edge of absorption, by our tests.", "r²SCAN can choose the wrong magnetic order, or give one to a crystal that really has none."], "caution": "The crystal's structure or ground state is in some doubt; see the notes after the results.", "values": {"conductivity_W_per_m_K": 3.1, "conductivity_by_axis_W_per_m_K": {"a": 2.4, "b": 3.6, "c": 3.0}, "principal_conductivities_W_per_m_K": [2.4, 3.2, 3.6], "isotopically_pure_conductivity_W_per_m_K": 3.1, "conductivity_in_100_nm_grains_W_per_m_K": 2.3, "conductivity_by_axis_within_one_100_nm_grain_W_per_m_K": {"a": 1.8, "b": 2.8, "c": 2.3}, "frequency_below_which_heat_is_carried_in_100_nm_grains_cm-1": {"50%": 62, "90%": 281}, "percent_of_heat_by_the_lowest_three_branches_in_100_nm_grains": 60, "lattice_thermal_diffusivity_mm2_per_s": 1.2, "isochoric_heat_capacity_MJ_per_m3_K": 2.63, "heat_carriers": {"median_free_path_nm": 30, "median_speed_km_per_s": 3.1, "median_lifetime_ps": 10, "percent_of_heat_capacity_that_carries_half_the_heat": 0.35}, "frequency_below_which_heat_is_carried_cm-1": {"50%": 53, "90%": 221}, "percent_of_heat_by_frequency_cm-1": {"0 to 50": 40, "50 to 100": 39, "100 to 150": 5, "150 to 200": 4, "200 to 250": 4, "250 to 300": 2, "300 to 350": 2, "over 350": 4}, "percent_of_heat_by_branch": {"1": 23, "2": 31, "3": 18, "4": 3, "5": 3, "6": 0, "7 to 102": 22}, "modes_that_carry_the_most_heat": [{"branch": 3, "at": "q = (0, 1/9, 0)", "equivalent_wavevectors": 2, "frequency_cm-1": 53, "speed_km_per_s": 6.7, "lifetime_ps": 18, "percent_of_heat": 6.6}, {"branch": 2, "at": "q = (0, 0, 1/3)", "equivalent_wavevectors": 2, "frequency_cm-1": 35, "speed_km_per_s": 3.6, "lifetime_ps": 39, "percent_of_heat": 5.9}, {"branch": 2, "at": "q = (1/3, 1/9, 0)", "equivalent_wavevectors": 4, "frequency_cm-1": 41, "speed_km_per_s": 3.2, "lifetime_ps": 31, "percent_of_heat": 5.2}, {"branch": 3, "at": "q = (1/3, 0, 0)", "equivalent_wavevectors": 2, "frequency_cm-1": 53, "speed_km_per_s": 6.0, "lifetime_ps": 14, "percent_of_heat": 4.8}, {"branch": 1, "at": "q = (0, 1/9, 1/3)", "equivalent_wavevectors": 4, "frequency_cm-1": 41, "speed_km_per_s": 3.3, "lifetime_ps": 19, "percent_of_heat": 3.6}, {"branch": 2, "at": "q = (0, 1/9, 1/3)", "equivalent_wavevectors": 4, "frequency_cm-1": 44, "speed_km_per_s": 3.4, "lifetime_ps": 16, "percent_of_heat": 3.2}, {"branch": 2, "at": "q = (0, 1/9, 0)", "equivalent_wavevectors": 2, "frequency_cm-1": 28, "speed_km_per_s": 3.6, "lifetime_ps": 28, "percent_of_heat": 3.0}, {"branch": 1, "at": "q = (0, 0, 1/3)", "equivalent_wavevectors": 2, "frequency_cm-1": 34, "speed_km_per_s": 3.4, "lifetime_ps": 22, "percent_of_heat": 2.9}], "heat_capacity_weighted_anharmonic_linewidth_percent_of_frequency": 3.0, "cubic_forces_at_classical_thermal_displacements_percent_of_harmonic": 14, "four_phonon_percent_of_heat_carrying_phonons_scattering": 10, "tunnelling_percent_of_conductivity": 22}, "structure": {"cell": {"a": 13.386, "b": 5.061, "c": 12.589, "beta": 108.85}, "sites": [["Gd", "8f", 0.1976, 0.0071, 0.0939], ["Ti", "8f", 0.0306, 0.4474, 0.9027], ["Ti", "8f", 0.1123, 0.0592, 0.3096], ["O", "4e", 0, 0.3472, 0.25], ["O", "8f", 0.0462, 0.1395, 0.6671], ["O", "8f", 0.0688, 0.347, 0.0564], ["O", "8f", 0.1401, 0.2748, 0.4416], ["O", "8f", 0.1607, 0.2325, 0.9025], ["O", "8f", 0.2212, 0.1764, 0.2757]], "relaxed_in": "r²SCAN", "starting_structure": "a guess, made by putting other elements into another crystal's structure, and relaxing or resizing it with learned potentials"}, "ground_state": {"method": "r²SCAN", "program": "dft", "energy_above_hull_meV_per_atom": 0, "magnetic_order": "antiferromagnetic", "kind_of_order_is_decided_in_this_method": false}, "notes_on_the_results": {"notes": ["The direction of the lowest principal value lies 8° from a.", "The conductivity would be 9% higher without four-phonon scattering, and unchanged in the relaxation-time approximation.", "Our own correction for the longest sound waves, which phono3py's mesh samples poorly, gives 17% of the conductivity.", "Tunnelling isn't calculated again for the mean values without four-phonon scattering, with one isotope of each element and in grains, but is held at 0.68 W/(m K).", "By the fitted force constants, the lowest optical mode at Γ is 76 cm⁻¹, moving the atoms mostly along b, with 69% of its kinetic energy on Gd, 16% on Ti and 15% on O; and the lowest mode of the waves that double the cell, at q = (0, 0, 1/2), is 49 cm⁻¹, moving the atoms mostly along b, with 51% of its kinetic energy on Gd, 27% on Ti (14% on Ti2 and 12% on Ti1) and 23% on O.", "A separate calculation of its harmonic spectrum, by frozen waves, found no imaginary mode at its own wavevectors.", "The remaining notes are on the crystal's structure and ground state.", "The magnetic order is undecided, since the lowest states are too close to rank with confidence."]}, "run_times": {"this_property": ["Drawing of randomly displaced supercells: 5 s on 4 vCPUs (AMD EPYC).", "r²SCAN single point, 74 runs (spin-polarised): from 24 s (102 atoms, 2 k-points) to 3.2 min (170 atoms, 6 k-points) on 16 vCPUs (AMD EPYC), summing to 80 min.", "PBEsol single point (34 atoms, 30 k-points, spin-polarised): 83 s on 4 vCPUs (AMD EPYC).", "PBEsol single point (34 atoms, 120 k-points, spin-polarised): 63 s on 16 vCPUs (AMD EPYC).", "PBEsol relaxation (34 atoms, 30 k-points, spin-polarised, 7 steps): 42 s on 16 vCPUs (AMD EPYC).", "PBEsol single point with band energies, 3 runs (34 atoms, 120 k-points, spin-polarised): from 80 s (bands at 15 k-points) to 1.9 min (bands at 62 k-points) on 16 vCPUs (AMD EPYC), summing to 4.7 min.", "PBEsol DFPT permittivity and Born charges with their ground state (34 atoms, 30 k-points, 48-point k-mesh for the field's response in a reduced basis, spin-polarised): 9.4 min on 16 vCPUs (AMD EPYC).", "phono3py and FourPhonon, phonon Boltzmann transport with three-phonon scattering and randomly sampled four-phonon processes, after a fit of force constants to given forces (34 atoms, 162 three-phonon q-points): 15 min on 16 vCPUs (AMD EPYC).", "Together these used 30 vCPU-hours."]}}